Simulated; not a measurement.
{"formula": "Mn2CuSb3", "space_group": "P-4m2", "property": "magnetic ground state among collinear orders", "method": {"name": "r²SCAN", "program": "dft", "known_error": "On metals of V to Ni other than oxides and halides in our tests, it told rightly whether a magnet has a net moment or is an antiferromagnet in 82 of 96, made strong magnets' net moments 14% too large on average, and gave moments to 13 of 22 that have no magnetic order. Its competing phases and elements may have used any of our builds. Put on one zero, their energies agreed within 0.13 meV per atom in nine of ten, but about one magnetic run in fifty ended in another state."}, "notes": ["The moments are spins alone, and a site's is that within a sphere whose radius is about 0.4 of its atom's shortest bond.", "A label such as Sb2 counts that element's sites, in the structure's order.", "The values with spin–orbit coupling rest on a further run, with no atom moved and the spins started along c. All the others leave it out.", "Plain r²SCAN's moments in the antiferromagnetic metals that we tested were about right where the measured ones are large, but 1 to 2 μB too high where those are about 2 μB or less. Plain r²SCAN also gives moments, small or large, to many metals that have no magnetic order.", "r²SCAN's large moments on Mn made several metals' volumes over 5% too large in our tests."], "caution": "Some of these results are doubtful; see the notes after them.", "structure": {"cell": {"a": 3.834, "c": 7.865}, "sites": [["Mn", "2g", 0, 0.5, 0.2608], ["Cu", "1a", 0, 0, 0], ["Sb", "1b", 0.5, 0.5, 0], ["Sb", "2g", 0, 0.5, 0.6273]], "relaxed_in": "r²SCAN", "starting_structure": "a calculated one from the Alexandria database"}, "values": {"magnetic_order": "antiferromagnetic", "kind_of_order_is_decided_in_this_method": true, "net_moment_μB_per_formula_unit": 0.0, "site_moments_μB": {"Mn": [3.73, -3.73], "Sb2": [0.11, -0.11]}, "with_spin_orbit": {"sizes_of_spin_moments_μB": {"Mn": 3.73}}, "without_it_on_the_same_k_points": {"sizes_of_spin_moments_μB": {"Mn": 3.73}}, "list_of_orders": [{"order": "spins opposed in none of the Mn–Mn pairs at 3.84 Å, all at 4.66 Å and none at 5.03 Å", "energy_meV_per_magnetic_atom": -28}, {"order": "the ground state's order (spins opposed in none of the Mn–Mn pairs at 3.84 Å, all at 4.66 Å and all at 5.03 Å)", "energy_meV_per_magnetic_atom": -25}, {"order": "spins opposed in all of the Mn–Mn pairs at 3.84 Å, half at 4.66 Å and half at 5.03 Å", "energy_meV_per_magnetic_atom": -21}, {"order": "spins opposed in none of the Mn–Mn pairs at 3.84 Å, none at 4.66 Å and all at 5.03 Å", "energy_meV_per_magnetic_atom": -3.8}, {"order": "parallel spins", "energy_meV_per_magnetic_atom": 0}]}, "ground_state": {"method": "r²SCAN", "program": "dft", "energy_above_hull_meV_per_atom": 161}, "notes_on_the_results": {"notes": ["By their coarse meshes of k-points, the list's energies can be several meV off.", "Spins are parallel out to 3.83 Å, and opposed in all of the Mn–Mn pairs at 4.64 Å and in all at 4.92 Å. The spins form alternating (001) layers, 3.8 to 4.1 Å apart.", "This is the lowest state found from seven collinear starts. The list's distances and energies, per Mn, are from rougher runs with fewer k-points, on the structure relaxed from parallel spins. With the two compared states relaxed and with the full k-points, this state lies 31 meV per Mn below parallel spins. The order that is lowest in the list ends 3.4 meV per Mn above this one. The list leaves out further states, from +128 up."]}}